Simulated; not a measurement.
{"formula": "LiNbO2", "space_group": "P6_3/mmc", "property": "self-trapping of a carrier as a small polaron", "of": {"carrier": "electron"}, "method": {"name": "r²SCAN supercell at one k-point, searched from several distortions in PBEsol, with the carrier's self-interaction avoided by taking its energy from an orbital of the distorted, neutral cell and its forces from a run with a twentieth of it", "program": "VASP 6.6.1, with our DFT code for the permittivities", "known_error": "In 34 cases in oxides and halides, of which only three were free holes, it agreed with measurement on whether a carrier traps itself."}, "notes": ["A starting distortion around a single atom was calculated for Nb, and for no other element.", "The remaining notes are on the crystal's structure and ground state.", "The gap in r²SCAN is typically 20 to 30% too narrow, by our tests."], "structure": {"cell": {"a": 2.903, "c": 10.436}, "sites": [["Li", "2a", 0, 0, 0], ["Nb", "2c", "1/3", "2/3", 0.25], ["O", "4f", "1/3", "2/3", 0.6232]], "relaxed_in": "r²SCAN", "starting_structure": "a measured one from the Crystallography Open Database"}, "values": {"trapping_energy_eV": 0.0}, "ground_state": {"method": "r²SCAN", "program": "our DFT code", "energy_above_hull_meV_per_atom": 0, "magnetic_order": "none"}, "notes_on_the_results": {"notes": ["The supercell has 96 atoms, and its images lie 10.1 Å apart. In that cell, at one mean-value k-point, away from Γ, VASP relaxed two starting distortions with PBEsol, in which none bound the electron, and then the likeliest of them with r²SCAN. In r²SCAN, at that k-point, the undistorted cell's lowest empty orbital is 76% on Nb and 24% on O, counting only what lies within spheres about the atoms, which would miss much of it if it is s-like.", "No self-trapped electron was found. From the likeliest starting structure it spread too far to count as localised in both functionals, even when the forces that it exerts on the atoms were artificially increased. So the trapping energy is given as 0. A large polaron, wider than the cell, isn't ruled out."]}, "run_times": {"this_property": ["Our DFT code, r²SCAN single point (8 atoms, 192 k-points): 3 s on 4 vCPUs (Intel Xeon).", "Our DFT code, r²SCAN DFPT Γ-point phonons, permittivity and Born charges with their ground state (8 atoms, 243 k-points, 400-point k-mesh for the field's response in a reduced basis): 27 s on 16 vCPUs (AMD EPYC).", "pydefect, finite-size charge corrections, 3 runs: 2 to 3 s each on 4 vCPUs (Intel Xeon), summing to 7 s."]}}